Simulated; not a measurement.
{"formula": "BiSnSbO6", "space_group": "P312", "property": "point defect", "of": {"defect": "Nb on Sn's site"}, "method": {"name": "HSE06 supercell at one k-point, with the atoms held where r²SCAN left them after a search in PBEsol, and corrected for its size", "program": "VASP 6.6.1, with our DFT code for the band gap and the permittivities, and pydefect 0.10.1 for the correction"}, "notes": ["Charges from +1 to −3 were calculated, in a supercell of 72 atoms whose images lie 9.9 Å apart. There, at one mean-value k-point, away from Γ, VASP relaxed 17 defect structures with PBEsol, and then, with r²SCAN, the best at each charge that the defect held. A relaxation stops, often at its first step in the second functional, once it is predicted to gain under 4 meV more in the first or 8 meV in the second, and that gain is counted. One that runs out of steps may have up to 50 meV left. The size correction (after Kumagai and Oba) uses a static permittivity of 23 to 25 by axis.", "Each charge's spin was chosen at a k-point that splits degenerate levels, and in PBEsol unless another came close there, so a higher one may be the true one. Only the nearest neighbours are listed, so longer bonds may be left out.", "In such a compound of Bi, HSE06's gap may be too wide as well as too narrow, and the levels' depths err with it.", "The remaining notes are on the crystal's structure and ground state.", "With spin–orbit coupling a gap in r²SCAN is usually too narrow, so it needn't be nearer the real one than the gap without."], "caution": "Some of these results are doubtful; see the notes after them.", "values": {"host_band_gap_eV": 3.45, "stable_charges": null, "transition_levels": [{"charges": "+1/0", "above_valence_band_eV": 2.77, "below_conduction_band_eV": 0.68}, {"charges": "0/-1", "above_valence_band_eV": 3.04, "below_conduction_band_eV": 0.41}, {"charges": "-1/-3", "above_valence_band_eV": null, "below_conduction_band_eV": null}]}, "structure": {"cell": {"a": 5.357, "c": 4.965}, "sites": [["Bi", "1a", 0, 0, 0], ["Sn", "1d", "1/3", "2/3", 0.5], ["Sb", "1f", "2/3", "1/3", 0.5], ["O", "6l", 0.3697, 0.01, 0.2791]], "relaxed_in": "r²SCAN", "starting_structure": "a calculated one, made by putting other elements into a structure from the Materials Project or the Crystallography Open Database and relaxing it with the learned potential PET-OMat"}, "ground_state": {"method": "r²SCAN", "program": "our DFT code", "energy_above_hull_meV_per_atom": 30, "magnetic_order": "none"}, "notes_on_the_results": {"notes": ["VASP then ran HSE06 on six of the defect's structures and on the perfect cell, with the atoms held. Those are the states that were stable in r²SCAN or might become so, with any other spin that lay lowest in PBEsol but that neither of the two could hold, and the hybrid hasn't tested any other charge. The valence-band top is the perfect cell's highest level, moved by r²SCAN's step from its k-point to the true top, and the gap of 3.4 eV is HSE06's by our DFT code. These values leave out spin–orbit coupling, which narrows the ground state's gap by 0.39 eV.", "The study in r²SCAN has these doubts. At a charge of −3, but for the move of the conduction-band bottom to HSE06's, electrons are bound hardly more deeply than in the perfect crystal, if at all, and may lie on the host. So that charge isn't counted. Whether a charge more negative than −1 is stable isn't known, since that turns on an energy that this method can't give. The hybrid ran only on its structures, so a level beside a charge of −3 isn't settled here either.", "As the Fermi level rises through the gap, the defect's charge seems to go from +1 to 0, then −1, then −3. (+1/0) lies 2.77 eV above the valence-band top and 0.68 eV below the conduction-band bottom. (0/−1) lies 3.04 eV above the valence-band top and 0.41 eV below the conduction-band bottom. (−1/−3) isn't settled, and came out 3.43 eV above the valence-band top and 0.02 eV below the conduction-band bottom. It takes more than one electron at once, but there the charge −2 lies 0.06 eV higher, so near that a negative U isn't shown.", "Counting from the valence-band top, the study from r²SCAN's energies, in the same gap, has (+1/0) at 2.48 eV; (0/−1) unsettled at 3.34 eV; (−1/−3) at 3.41 eV. That study's energy at a charge of 0 isn't plain r²SCAN's, whose self-interaction tends to spread a carrier. The trapped electron's energy is taken from its orbital, as calculated in the same structure without that carrier. Not all of that study's levels are settled.", "At a charge of +1, it has 6 O at 2.02 Å, where Sn had 6 O at 2.07 Å. At a charge of 0, with one unpaired electron and 80% of the atoms' spin on one Nb, it has 6 O at 2.02 to 2.15 Å, where Sn had 6 O at 2.07 Å. At a charge of −1, it has 6 O at 1.89 to 2.15 Å, where Sn had 6 O at 2.07 Å. At a charge of −3, it has 6 O at 1.89 to 2.15 Å, where Sn had 6 O at 2.07 Å.", "With self-interaction taken out, the study in r²SCAN traps an electron 0.96 eV from the conduction-band bottom, at a charge of 0. Methods can differ by half an eV or more on such a carrier, even on one structure.", "Where Nb has a partly filled d or f shell, its levels are less sure, since its structures and spins come from semilocal functionals, and a hybrid too can misplace such a shell. That near the conduction-band bottom, and at so high a charge, (−1/−3) may not lie in the gap at all, given the error of the correction for the cell's size.", "Another form of this crystal is 1 meV per atom lower, so this one may be unstable to a distortion that this supercell can't hold.", "The remaining notes are on the crystal's structure and ground state.", "Without spin–orbit coupling, a wide gap in r²SCAN of an oxide of Bi is typically within about 10% of the measured edge of absorption."], "on_the_method": {"known_error": "Twenty donors' levels were 0.13 eV from measured ones on average, but the eight deeper than 0.1 eV were 0.3 off and the worst 1.2."}}, "run_times": {"this_property": ["Our DFT code, r²SCAN single point (9 atoms, 96 k-points): 7 s on 4 vCPUs (AMD EPYC).", "Our DFT code, HSE06 single point with band energies (9 atoms, 96 k-points, bands at 2 k-points): 46 s on 16 vCPUs (Intel Xeon).", "Our DFT code, r²SCAN single point with band energies (9 atoms, 150 k-points, bands at 4 k-points): 14 s on 4 vCPUs (Intel Xeon).", "Our DFT code, r²SCAN DFPT Γ-point phonons, permittivity and Born charges with their ground state (9 atoms, 96 k-points, further k-points of its own for the field's response): 39 s on 16 vCPUs (Intel Xeon).", "pydefect, finite-size charge corrections, 27 runs: 2 to 5 s each on 4 vCPUs (AMD EPYC), summing to 79 s.", "Its runs, timed or not, include those on the perfect crystal, and the semilocal search for the defect's structures."]}}